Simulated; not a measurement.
{"formula": "TiW", "space_group": "P2_1/m", "property": "Bader charges", "method": {"name": "r²SCAN, with Bader's analysis of the density", "program": "our DFT code", "known_error": "In our tests on over 100 crystals, our DFT code's and VASP's mean charges of an element differed by 0.01 e in the median, and by about 0.3 e at most, in perchlorates, where our DFT code's match a calculation with all the electrons."}, "notes": ["Sites are numbered by element in the order of the structure's list, and are given only where an element's atoms differ by 0.05 e or more.", "A Bader charge is not an oxidation state: in a salt it's usually smaller, and in an alloy it also counts how the atoms share the space.", "Our own script averages the atoms' charges, and gives any maximum of the density on a bond between two like atoms of a non-metal or metalloid to those atoms.", "Electrons between the atoms, as in an electride, count as an atom's unless the density has a maximum there.", "The values leave out spin–orbit coupling."], "structure": {"cell": {"a": 6.39, "b": 4.504, "c": 6.922, "beta": 103.75}, "sites": [["Ti", "2e", 0.0384, 0.25, 0.1571], ["Ti", "2e", 0.3877, 0.25, 0.5062], ["Ti", "2e", 0.8686, 0.25, 0.507], ["W", "2e", 0.2129, 0.25, 0.8308], ["W", "2e", 0.5403, 0.25, 0.1622], ["W", "2e", 0.7044, 0.25, 0.8348]], "relaxed_in": "r²SCAN", "starting_structure": "a calculated one from the Open Quantum Materials Database"}, "values": {"mean_charges_e": {"Ti": 0.95, "W": -0.95}, "charges_of_unlike_sites_e": {"Ti1": 1.11, "Ti2": 0.91, "Ti3": 0.85, "W1": -1.15, "W2": -0.59, "W3": -1.13}, "mean_basin_volumes_Å3": {"Ti": 11.5, "W": 20.7}}, "ground_state": {"method": "r²SCAN", "program": "our DFT code", "energy_above_hull_meV_per_atom": 90, "magnetic_order": "none"}, "notes_on_the_results": {"notes": ["The remaining notes are on the crystal's structure and ground state.", "Another structure of this formula, one from OQMD in space group Cmmm, lies 45 meV per atom below the crystal."]}, "run_times": {"this_property": ["Our DFT code, r²SCAN single point with Bader charges (12 atoms, 448 k-points): 60 s on 16 vCPUs (Intel Xeon)."]}}